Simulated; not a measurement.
{"series": "A vacancy of O (4-fold in the interior), in a stack of monoclinic HfO₂(001) between Ti₃AlC(001) electrodes, by its depth", "what_changes": "its depth", "about": "These values are gathered from the members' own records, and the series may have further members that aren't given here. A pair of members is compared in the methods that have both. The methods disagree on it if two put it in opposite orders, each by more than any stated margin, and it's otherwise too close to tell if one is within that margin. Signs are counted likewise. A percentage is null where the mean size is within the margin. Agreement between methods doesn't show that they're right.", "quantities": [{"quantity": "the formation energy at the electrode's Fermi level, with atoms from their elements, in eV", "methods_and_checks": ["Plane-wave PAW DFT, with waves that fade out about a cutoff of 510 eV and end at 561, a shifted 2×2×1 k-mesh and 0.2 eV of Gaussian smearing, extrapolated to none. The meta-GGA r²SCAN relaxed all the atoms, and so did the screened hybrid HSE06 for a defect that was put over 3.5 Å into the oxide. The other values, with the meta-GGA LAK's and the GGA PBEsol's, are single points on r²SCAN's structures. Each functional's last run had a search for lower electronic states, and a free spin unless a note says otherwise. A hybrid gives the oxide the widest gap of these, and is the least suited to the metal. Against 10 measured barriers for electrons, in stacks with stoichiometric interfaces, HSE06 was 1.34 eV off on average (42% of their size), mostly too low. That failed our check, as it did no better between like cases than predicting no change. Against 8 measured barriers for electrons, in stacks with oxidised interfaces, HSE06 was 0.80 eV off on average (25% of their size), mostly too low. That failed our check, as it did no better between like cases than predicting no change. A defect's shift of the barrier had the measured sign in 9 of 9 cases in HSE06, as a median over sites, though 7 of those medians were under 0.1 eV. No formation energy or size of a shift was checked. The cell is neutral, so any charge on the defect comes from the electrodes, whose Fermi level sets it. Every value is for this cell's 7.5 × 10¹³ defects per cm², with no correction to a lone defect. Inside the oxide that density favours smaller charges, lowers a positive defect's levels and raises a negative one's. No value has vibrations or temperature."], "members": [{"member": "2.0 Å from the electrode's outer plane at interface 1, where O105 had two Hf and one Ti", "note": "In PBEsol the oxide's inner atoms hold a little charge at the Fermi level, in the tails of the electrode's states or in states of their own. With a free spin HSE06 makes a false magnet of this electrode (0.12 μB on its average atom), which its values here include. In HSE06 the spins of far atoms differ from the clean stack's, which adds noise to that energy.", "HSE06": 5.12, "LAK": 5.09, "r²SCAN": 5.4, "PBEsol": 5.26}, {"member": "4.1 Å from the electrode's outer plane at interface 1, in the monoclinic HfO₂, where O124 had four Hf", "note": "With a free spin HSE06 makes a false magnet of this electrode (0.12 μB on its average atom), which its values here include.", "HSE06": 6.01, "LAK": 6.21, "r²SCAN": 6.26}, {"member": "6.9 Å from the electrode's outer plane at interface 1, in the monoclinic HfO₂, where O158 had four Hf", "note": "Its charge state is 0 in HSE06, LAK and r²SCAN. With a free spin HSE06 makes a false magnet of this electrode (0.12 μB on its average atom), which its values here include.", "HSE06": 6.44, "LAK": 6.68, "r²SCAN": 6.73}, {"member": "9.3 Å from the electrode's outer plane at interface 2, in the monoclinic HfO₂, where O189 had four Hf", "note": "Its charge state is 0 in HSE06, LAK and r²SCAN. With a free spin HSE06 makes a false magnet of this electrode (0.12 μB on its average atom), which its values here include.", "HSE06": 6.49, "LAK": 6.72, "r²SCAN": 6.78}, {"member": "6.7 Å from the electrode's outer plane at interface 2, in the monoclinic HfO₂, where O220 had four Hf", "note": "Its charge state is 0 in HSE06, LAK and r²SCAN. With a free spin HSE06 makes a false magnet of this electrode (0.12 μB on its average atom), which its values here include. In LAK the spins of far atoms differ from the clean stack's, which adds noise to that energy.", "HSE06": 6.42, "LAK": 6.64, "r²SCAN": 6.7}, {"member": "4.3 Å from the electrode's outer plane at interface 2, in the monoclinic HfO₂, where O245 had four Hf", "note": "With a free spin HSE06 makes a false magnet of this electrode (0.12 μB on its average atom), which its values here include. In LAK the spins of far atoms differ from the clean stack's, which adds noise to that energy.", "HSE06": 6.3, "LAK": 6.53, "r²SCAN": 6.57}, {"member": "2.0 Å from the electrode's outer plane at interface 2, where O268 had two Hf and one Al", "note": "In PBEsol the oxide's inner atoms hold a little charge at the Fermi level, in the tails of the electrode's states or in states of their own. With a free spin HSE06 makes a false magnet of this electrode (0.12 μB on its average atom), which its values here include. In HSE06 and LAK the spins of far atoms differ from the clean stack's, which adds noise to that energy.", "HSE06": 5.59, "LAK": 5.8, "r²SCAN": 5.88, "PBEsol": 5.6}], "agreement": {"margin": 0.05, "all methods": {"on_each_member's_sign": {"agree": 7, "disagree": 0}, "on_each_pair's_order": {"agree": 19, "disagree": 0, "too_close_to_tell": 2}}, "LAK against HSE06": {"on_each_member's_sign": {"agree": 7, "disagree": 0}, "on_each_pair's_order": {"agree": 19, "disagree": 0, "too_close_to_tell": 2}, "mean_difference": 0.186, "mean_absolute_difference_as_percent_of_the_mean_size": 3.2, "mean_absolute_difference_in_changes_between_members_as_percent_of_their_mean_size": 14.3}, "r²SCAN against HSE06": {"on_each_member's_sign": {"agree": 7, "disagree": 0}, "on_each_pair's_order": {"agree": 19, "disagree": 0, "too_close_to_tell": 2}, "mean_difference": 0.279, "mean_absolute_difference_as_percent_of_the_mean_size": 4.6, "mean_absolute_difference_in_changes_between_members_as_percent_of_their_mean_size": 2.7}, "PBEsol against HSE06": {"on_each_member's_sign": {"agree": 2, "disagree": 0}, "on_each_pair's_order": {"agree": 1, "disagree": 0}, "mean_difference": 0.075, "mean_absolute_difference_as_percent_of_the_mean_size": 1.4, "mean_absolute_difference_in_changes_between_members_as_percent_of_their_mean_size": 27.7}}}, {"quantity": "the shift of the electron barrier at the nearer interface, in eV", "methods_and_checks": ["Plane-wave PAW DFT, with waves that fade out about a cutoff of 510 eV and end at 561, a shifted 2×2×1 k-mesh and 0.2 eV of Gaussian smearing, extrapolated to none. The meta-GGA r²SCAN relaxed all the atoms, and so did the screened hybrid HSE06 for a defect that was put over 3.5 Å into the oxide. The other values, with the meta-GGA LAK's and the GGA PBEsol's, are single points on r²SCAN's structures. Each functional's last run had a search for lower electronic states, and a free spin unless a note says otherwise. A hybrid gives the oxide the widest gap of these, and is the least suited to the metal. Against 10 measured barriers for electrons, in stacks with stoichiometric interfaces, HSE06 was 1.34 eV off on average (42% of their size), mostly too low. That failed our check, as it did no better between like cases than predicting no change. Against 8 measured barriers for electrons, in stacks with oxidised interfaces, HSE06 was 0.80 eV off on average (25% of their size), mostly too low. That failed our check, as it did no better between like cases than predicting no change. A defect's shift of the barrier had the measured sign in 9 of 9 cases in HSE06, as a median over sites, though 7 of those medians were under 0.1 eV. No formation energy or size of a shift was checked. The cell is neutral, so any charge on the defect comes from the electrodes, whose Fermi level sets it. Every value is for this cell's 7.5 × 10¹³ defects per cm², with no correction to a lone defect. Inside the oxide that density favours smaller charges, lowers a positive defect's levels and raises a negative one's. No value has vibrations or temperature."], "members": [{"member": "2.0 Å from the electrode's outer plane at interface 1, where O105 had two Hf and one Ti", "note": "In PBEsol the oxide's inner atoms hold a little charge at the Fermi level, in the tails of the electrode's states or in states of their own. With a free spin HSE06 makes a false magnet of this electrode (0.12 μB on its average atom), which its values here include. In HSE06 the spins of far atoms differ from the clean stack's, which adds noise to that energy.", "HSE06": 0.17, "LAK": 0.18, "r²SCAN": 0.17, "PBEsol": 0.12}, {"member": "4.1 Å from the electrode's outer plane at interface 1, in the monoclinic HfO₂, where O124 had four Hf", "note": "With a free spin HSE06 makes a false magnet of this electrode (0.12 μB on its average atom), which its values here include.", "HSE06": 0.01, "LAK": 0.01, "r²SCAN": 0.02}, {"member": "4.3 Å from the electrode's outer plane at interface 2, in the monoclinic HfO₂, where O245 had four Hf", "note": "With a free spin HSE06 makes a false magnet of this electrode (0.12 μB on its average atom), which its values here include. In LAK the spins of far atoms differ from the clean stack's, which adds noise to that energy.", "HSE06": 0.02, "LAK": 0.0, "r²SCAN": 0.0}, {"member": "2.0 Å from the electrode's outer plane at interface 2, where O268 had two Hf and one Al", "note": "In PBEsol the oxide's inner atoms hold a little charge at the Fermi level, in the tails of the electrode's states or in states of their own. With a free spin HSE06 makes a false magnet of this electrode (0.12 μB on its average atom), which its values here include. In HSE06 and LAK the spins of far atoms differ from the clean stack's, which adds noise to that energy.", "HSE06": 0.1, "LAK": 0.09, "r²SCAN": 0.09, "PBEsol": 0.07}], "agreement": {"margin": 0.02, "all methods": {"on_each_member's_sign": {"agree": 2, "disagree": 0, "too_close_to_tell": 2}, "on_each_pair's_order": {"agree": 5, "disagree": 0, "too_close_to_tell": 1}}, "LAK against HSE06": {"on_each_member's_sign": {"agree": 2, "disagree": 0, "too_close_to_tell": 2}, "on_each_pair's_order": {"agree": 5, "disagree": 0, "too_close_to_tell": 1}, "mean_difference": -0.005, "mean_absolute_difference_as_percent_of_the_mean_size": 13.3, "mean_absolute_difference_in_changes_between_members_as_percent_of_their_mean_size": 17.9}, "r²SCAN against HSE06": {"on_each_member's_sign": {"agree": 2, "disagree": 0, "too_close_to_tell": 2}, "on_each_pair's_order": {"agree": 5, "disagree": 0, "too_close_to_tell": 1}, "mean_difference": -0.005, "mean_absolute_difference_as_percent_of_the_mean_size": 13.3, "mean_absolute_difference_in_changes_between_members_as_percent_of_their_mean_size": 17.9}, "PBEsol against HSE06": {"on_each_member's_sign": {"agree": 2, "disagree": 0}, "on_each_pair's_order": {"agree": 1, "disagree": 0}, "mean_difference": -0.04, "mean_absolute_difference_as_percent_of_the_mean_size": 29.6, "mean_absolute_difference_in_changes_between_members_as_percent_of_their_mean_size": 28.6}}}]}